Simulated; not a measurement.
{"property": "binding energies and charge levels of a defect pair", "host": "wurtzite AlN", "formula": "AlN", "space_group": "P6_3mc", "defect": "Y on a site of Al next to Zn on a site of Al", "symbol": "Y_Al–Zn_Al", "method": "The defects' values and the gaps are calculated by DFT, and not measured. The main ones are the hybrid HSE06's, with PBE0's and r²SCAN's beside them where those were obtained. The program is the DFT code, a plane-wave PAW code, at 420 eV, with one mean-value k-point in each supercell. In every functional the cell is held at r²SCAN's lattice, and the host's sites and the distances between them are r²SCAN's. At each charge r²SCAN relaxed many starts in the small cell (sites, bonds made or broken, spins and random moves), and the best of those in the main cell. HSE06 then relaxed the best few at the charges that might be stable, with further starts where a carrier might settle on one atom. PBE0, whose gap is wider, relaxed HSE06's lowest states again. Charged cells have Kumagai and Oba's correction (Phys. Rev. B 89, 195205), by our own code, with the static permittivity. Band edges are the perfect crystal's in the same functional, a hybrid's from a coarse mesh plus r²SCAN's change to a fine one, and they aren't shifted to the measured gap. As a check of the size, r²SCAN's lowest structures were relaxed again in the large cell. There is no spin–orbit coupling, dispersion term or vibrational energy. Each run's spin is collinear and fixed. Open shells with no net spin were tried only on dangling bonds in a covalent crystal, or where some moments had turned over by themselves. Holes on separate anions were mostly tried only with parallel spins, so their net spin is undecided.", "known_error": "Against 60 measured levels of pairs, most of them in Si and none a deep one in an oxide, this method's HSE06 missed by 0.09 eV on average and by at most 0.42, so close levels or spins may be in the wrong order, and 14 of the 60 came out metastable or at or beyond a band's edge. Against 18 measured binding energies HSE06 missed by 0.21 eV on average and by at most 0.74, nearly always binding too strongly. Other functionals' values weren't checked against measurements. Levels in wide-gap oxides and nitrides are probably less sure, since they move with the share of exact exchange. The large cell moved about 95% of r²SCAN's levels and bindings by 0.09 eV or less, though it tends to move a layered host's further. Searching 61 defects again, with three times the random moves, found a lower state in HSE06 for 5 of them, by 0.2 to 0.5 eV, and at 7 of 183 stable charges.", "definitions": "The two parts are nearest neighbours of their kinds of site, and an interstitial lies beside its partner or on an atom beside it. A binding energy is the separate parts' energy less the pair's, so it's positive where they attract. At a fixed charge the parts share it in the cheapest way that their counted states allow, which may leave a hole (h⁺) or an electron (e⁻) to the crystal. At a given Fermi level each has its own stable charge, and electrons come and go at that level. A neutral defect is the lowest of its neutral state and its charged ones with their carriers given to the crystal, at the band's edge or self-trapped. Each charge has the lowest sites, shape and spin that were found for it, so a level may join states on unlike sites. Levels are thermodynamic. Stable charges, structures and unlabelled values are HSE06's. A level at or just beyond an edge is of a localised state, and may lie inside the real gap, above all where HSE06's is too narrow. Another functional's values are for the same charges, from its own valence band, and may lie outside its own gap. They're left out where no such state was obtained in it, or its lowest isn't counted. A state isn't counted if a carrier has over 30% of its weight spread on the far half of the atoms, so shallow, hydrogen-like levels are missing, and such a donor or acceptor shows as charged across the gap. Nor is one in which the host breaks down at an extreme charge, by joining its anions with more holes than the parts bring or by further atoms leaving their sites, though most that have a milder charge's shape do count, as do most pairs with v_O at +2. Such states weren't searched in full. A state's energy is its cell's less the perfect cell's, with its electrons exchanged at the valence band's top and no reservoir for its atoms. Its nearest atoms are in Å from its middle. An atom's moment is the spin in its share of the cell, which can be a neighbour's dangling bond's. A small v is a vacancy.", "notes_with_values_in_HSE06_unless_they_name_another_method": [], "band_gap_eV": {"HSE06": 5.6, "PBE0": 6.32, "r2SCAN": 4.88}, "binding_energies": {"at_fixed_charge": [{"reaction": "Y_Al(0) + Zn_Al(+1) → Y_Al–Zn_Al(+1)", "binding_eV": {"HSE06": 0.26, "PBE0": 0.27, "r2SCAN": 0.23, "r2SCAN_in_the_large_cell": 0.27}}, {"reaction": "Y_Al(0) + Zn_Al(0) → Y_Al–Zn_Al(0)", "binding_eV": {"HSE06": 0.22, "PBE0": 0.22, "r2SCAN": 0.25, "r2SCAN_in_the_large_cell": 0.24}}, {"reaction": "Y_Al(0) + Zn_Al(-1) → Y_Al–Zn_Al(-1)", "binding_eV": {"HSE06": 0.04, "PBE0": 0.04, "r2SCAN": 0.05, "r2SCAN_in_the_large_cell": 0.07}}], "by_fermi_level_in_HSE06": [{"fermi_level": "the valence band's top", "reaction": "Y_Al(+1) + Zn_Al(+1) + e⁻ → Y_Al–Zn_Al(+1)", "binding_eV": {"HSE06": 0.15}}, {"fermi_level": "mid-gap", "reaction": "Y_Al(0) + Zn_Al(-1) → Y_Al–Zn_Al(-1)", "binding_eV": {"HSE06": 0.04}}, {"fermi_level": "the conduction band's bottom", "reaction": "Y_Al(0) + Zn_Al(-1) → Y_Al–Zn_Al(-1)", "binding_eV": {"HSE06": 0.04}}], "between_neutral_defects_in_HSE06": {"binding_eV": {"HSE06": 0.22}, "with_their_carriers_in_the_crystal": []}, "further_apart_in_r2SCAN": {"charge": -1, "about": "Some pairings beyond nearest neighbours, on the nearest pair's kinds of site, each relaxed once at its spin, with no search. A negative energy means that it's bound more strongly.", "pairings": [{"sites_apart_Å": 4.37, "energy_above_the_nearest_pair_eV": {"r2SCAN": 0.01}}, {"sites_apart_Å": 4.37, "energy_above_the_nearest_pair_eV": {"r2SCAN": 0.02}}, {"sites_apart_Å": 4.37, "energy_above_the_nearest_pair_eV": {"r2SCAN": 0.03}}]}}, "stable_charges_in_HSE06": [1, 0, -1], "charge_transition_levels": [{"transition": "(+1/0)", "above_valence_band_eV": {"HSE06": 0.18, "PBE0": 0.54, "r2SCAN": -0.16, "r2SCAN_in_the_large_cell": -0.13}, "below_conduction_band_in_HSE06_eV": 5.42}, {"transition": "(0/-1)", "above_valence_band_eV": {"HSE06": 1.07, "PBE0": 1.44, "r2SCAN": 0.75, "r2SCAN_in_the_large_cell": 0.73}, "below_conduction_band_in_HSE06_eV": 4.52}], "parts_alone": {"Y_Al": {"stable_charges_in_HSE06": [1, 0], "charge_transition_levels": [{"transition": "(+1/0)", "above_valence_band_eV": {"HSE06": 0.12, "PBE0": 0.48, "r2SCAN": -0.23, "r2SCAN_in_the_large_cell": -0.25}, "below_conduction_band_in_HSE06_eV": 5.48}], "levels_at_or_just_beyond_an_edge_in_HSE06": [{"transition": "(0/-1)", "above_valence_band_eV": {"HSE06": 5.86, "PBE0": 6.24, "r2SCAN": 5.24, "r2SCAN_in_the_large_cell": 5.26}, "below_conduction_band_in_HSE06_eV": -0.26, "below_conduction_band_in_PBE0_eV": 0.08}]}, "Zn_Al": {"stable_charges_in_HSE06": [1, 0, -1], "charge_transition_levels": [{"transition": "(+1/0)", "above_valence_band_eV": {"HSE06": 0.13, "PBE0": 0.48, "r2SCAN": -0.14, "r2SCAN_in_the_large_cell": -0.15}, "below_conduction_band_in_HSE06_eV": 5.47}, {"transition": "(0/-1)", "above_valence_band_eV": {"HSE06": 0.9, "PBE0": 1.27, "r2SCAN": 0.55, "r2SCAN_in_the_large_cell": 0.56}, "below_conduction_band_in_HSE06_eV": 4.7}]}}, "states": [{"method": "HSE06", "charge": 3, "stable_for_fermi_levels_eV": null, "net_spin_μB": 0, "structure": "One Y lies on a 4-fold site of Al, with 5 N at 2.14 to 2.76 Å. One Zn lies on a 4-fold site of Al, with 4 N at 1.95 to 2.06 Å. Those two atoms are 3.08 Å apart.", "energy_eV": {"HSE06": -6086.228}, "of_which_Kumagai_Oba_correction_eV": 1.963}, {"method": "HSE06", "charge": 2, "stable_for_fermi_levels_eV": null, "net_spin_μB": 3, "structure": "One Y lies on a 4-fold site of Al, with 5 N at 2.12 to 2.83 Å. One Zn lies on a 4-fold site of Al, with 4 N at 1.94 to 2.02 Å. Those two atoms are 3.02 Å apart. Its largest moments, in μB, are 0.68 on N, 0.53 on N, 0.48 on N, 0.48 on N and 0.11 on Zn.", "energy_eV": {"HSE06": -6087.736}, "of_which_Kumagai_Oba_correction_eV": 1.092}, {"method": "HSE06", "charge": 1, "stable_for_fermi_levels_eV": [0.0, 0.18], "net_spin_μB": 2, "structure": "One Y lies on a 4-fold site of Al, with 5 N at 2.13 to 2.86 Å. One Zn lies on a 4-fold site of Al, with 4 N at 1.92 to 2.19 Å. Those two atoms are 3.14 Å apart. Its largest moments, in μB, are 0.65 on N, 0.60 on N and 0.19 on N.", "energy_eV": {"HSE06": -6088.142}, "of_which_Kumagai_Oba_correction_eV": 0.361, "nearest_atoms": ["Y -0.75 1.38 -0.01", "Zn 0.75 -1.38 0.01", "N -0.93 -2.18 -0.49", "N 2.42 -2.20 -0.51", "N 1.12 0.44 -0.63", "N -2.58 0.44 -0.56", "N -0.81 3.46 -0.55", "N -0.81 1.45 2.18", "N 0.74 -1.24 2.20"], "next_state_found": {"method": "HSE06", "higher_by_eV": {"HSE06": 0.03}, "net_spin_μB": 2, "structure": "One Y lies on a 4-fold site of Al, with 5 N at 2.14 to 2.90 Å. One Zn lies on a 4-fold site of Al, with 4 N at 1.93 to 2.07 Å. Those two atoms are 3.00 Å apart. Its largest moments, in μB, are 0.60 on N, 0.51 on N and 0.36 on N."}}, {"method": "HSE06", "charge": 0, "stable_for_fermi_levels_eV": [0.18, 1.07], "net_spin_μB": 1, "structure": "One Y lies on a 4-fold site of Al, with 5 N at 2.14 to 2.82 Å. One Zn lies on a 4-fold site of Al, with 4 N at 1.97 to 2.07 Å. Those two atoms are 3.03 Å apart. Its largest moments, in μB, are 0.64 on N.", "energy_eV": {"HSE06": -6087.965}, "of_which_Kumagai_Oba_correction_eV": 0, "nearest_atoms": ["Y -0.77 0.45 1.22", "Zn 0.77 -0.45 -1.22", "N 2.39 0.55 -1.70", "N 0.73 -2.36 -1.70", "N -0.94 0.55 -1.59", "N 1.07 -0.63 0.82", "N -2.60 -0.55 0.74", "N -0.83 2.54 0.74", "N -0.82 0.47 3.45"]}, {"method": "HSE06", "charge": -1, "stable_for_fermi_levels_eV": [1.07, 5.6], "net_spin_μB": 0, "structure": "One Y lies on a 4-fold site of Al, with 5 N at 2.15 to 2.99 Å. One Zn lies on a 4-fold site of Al, with 4 N at 2.01 to 2.02 Å. Those two atoms are 3.13 Å apart.", "energy_eV": {"HSE06": -6086.891}, "of_which_Kumagai_Oba_correction_eV": 0.048, "nearest_atoms": ["Y 0.77 0.45 -1.28", "Zn -0.77 -0.45 1.28", "N 0.93 0.53 0.86", "N -0.75 -0.44 3.30", "N -2.39 0.53 0.58", "N -0.74 -2.34 0.58", "N -1.00 -0.58 -1.96", "N 2.57 -0.56 -1.94", "N 0.81 2.52 -1.94"], "next_state_found": {"method": "HSE06", "higher_by_eV": {"HSE06": 0.02}, "net_spin_μB": 0, "structure": "One Y lies on a 4-fold site of Al, with 5 N at 2.11 to 2.86 Å. One Zn lies on a 4-fold site of Al, with 4 N at 2.00 to 2.06 Å. Those two atoms are 3.02 Å apart."}}, {"method": "HSE06", "charge": -2, "stable_for_fermi_levels_eV": null, "net_spin_μB": 1, "structure": "One Y lies on a 4-fold site of Al, with 5 N at 2.17 to 3.05 Å. One Zn lies on a 4-fold site of Al, with 4 N at 2.00 to 2.03 Å. Those two atoms are 3.07 Å apart. Its largest moments, in μB, are 0.23 on Y.", "energy_eV": {"HSE06": -6080.545}, "of_which_Kumagai_Oba_correction_eV": 0.477}], "search": {"charges_tried": [-3, -2, -1, 0, 1, 2, 3], "r2SCAN_relaxations_in_the_small_cell": 362, "r2SCAN_relaxations_in_the_main_cell": 48, "HSE06_relaxations": 24}, "host_crystal": {"lattice": "relaxed in r²SCAN", "primitive_cell_Å": ["3.1066 0.0000 0.0000", "-1.5533 2.6904 0.0000", "0.0000 0.0000 4.9785"], "atoms_Å": ["Al 0.0000 1.7936 0.0010", "Al 1.5533 0.8968 2.4902", "N 0.0000 1.7936 1.9008", "N 1.5533 0.8968 4.3900"], "static_permittivity_in_r2SCAN_xx_yy_zz": [7.7, 7.7, 9.1], "supercells": {"small": {"atoms": 72, "nearest_image_Å": 9.6}, "main": {"atoms": 160, "nearest_image_Å": 12.4, "matrix": [[-4, 0, 0], [1, -2, 2], [2, 5, 0]], "k_point": [0.188, 0.145, 0.25]}, "large": {"atoms": 320, "nearest_image_Å": 15.9}}}, "run_times": ["search of many r²SCAN relaxations, four at a time, in the small cell, 10 runs (72 atoms): 343 to 947 s each on 16 vCPUs (AMD EPYC).", "r²SCAN relaxation, in the main cell, 52 runs: 26 to 201 s each on 8 vCPUs (AMD EPYC, Intel Xeon).", "HSE06 band edges, in the primitive cell (4 atoms): 8 s on 32 vCPUs (AMD EPYC).", "r²SCAN band edges, in the primitive cell, 2 runs (4 atoms): 6 to 10 s each on 32 vCPUs (AMD EPYC).", "HSE06 relaxation, in the main cell, 25 runs: 5 to 19 s each on one H100.", "r²SCAN relaxation, in the large cell: 29 s on 32 vCPUs (AMD EPYC).", "r²SCAN relaxation, in the large cell, 3 runs: 5 to 8 s each on one H100.", "PBE0 relaxation, in the main cell, 4 runs: 4 to 9 s each on one H100.", "PBE0 band edges, in the primitive cell (4 atoms): 9 s on 32 vCPUs (AMD EPYC)."]}